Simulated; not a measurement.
{"material": "amorphous SiO₂/largely crystalline HfO₂ with an oxide layer of 50% Ge and 50% La", "family": "dipole layers between amorphous silica and largely crystalline hafnia", "design": {"dopant": "Ge", "codopant": "La", "share": 50}, "added_cations_1e14_per_cm2": {"Ge": 3.63, "La": 3.63}, "method": "Learned potentials made this structure. NEP89 quenched the two films, and PET-MAD relaxed them, and then, with every mass set to 25 u, melted the middle of the stack at 5000 K, held it at 3200 K for 4.5 ps, cooled it to 1400 K in 9 ps and then to 100 K, and relaxed it. r²SCAN at 500 eV (PAW, Γ point, dipole correction) then relaxed it for up to 12 steps, towards 0.12 eV/Å. Atoms tagged 0 stayed where the potentials put them, and those tagged 2 moved as one body. The undoped stacks' and crystalline oxides' values were calculated beforehand in the DFT code, with the same PAW files. A threshold shift is the vacuum step of a blank, which is the same stack with a layer of HfO₂, less this stack's.", "check_against_measurements": "This method missed its check: for six elements, differences between mean shifts were 0.32 V off, where 0.25 was allowed and predicting no change gives 0.44. That supports a large change's direction, and not its size. The other quantities are unchecked. No measured shift was compared for Ge.", "limits": "There is no silicon channel, gate metal or fixed charge, and the layer was put at the interface by hand. The potentials have no explicit long-range electrostatics. PET-MAD's energies favour large dipoles more than r²SCAN's do, so it probably exaggerates differences between layers. The slab's free faces can set its gap. The melt's height is fixed by an assumed volume for each oxide, which the added thickness mostly repeats.", "note": "This is one small glass. Its step scatters from glass to glass by 0.6 to 1.2 V, depending on the layer, so only the mean of many is a prediction. A state's shares are as the DFT code divides it among the atoms, and another division would give other shares.", "zero_of_the_shifts": "The blank only adds HfO₂ to HfO₂, which should shift nothing, yet its vacuum step lies 0.26 ± 0.05 V from that of the stack with no layer, for an unknown cause. So the zero of these shifts is unsure by about that much, and those from the blank were mostly more negative than the measured ones.", "threshold_shift_of_all_cells_V": {"mean": -0.325, "standard_error": 0.071, "cells": 128, "mean_from_the_stack_with_no_layer": -0.06}, "r2SCAN": {"vacuum_step_hafnia_less_silica_eV": -0.333, "slab_gap_eV": 3.687, "highest_filled_state_shares": {"O": 0.94, "Si": 0.0, "Hf": 0.05, "Ge": 0.0, "La": 0.01}, "lowest_empty_state_shares": {"O": 0.57, "Si": 0.07, "Hf": 0.07, "Ge": 0.09, "La": 0.2}, "threshold_shift_V": -1.275, "largest_force_left_eV_per_angstrom": 0.325, "dopants": {"Ge": {"effective_coordination_number": 3.9, "oxygen_bond_angstrom": 1.759, "share_of_its_oxygens_on_Si": 0.44, "share_of_its_oxygens_on_Hf": 0.5}, "La": {"effective_coordination_number": 3.93, "oxygen_bond_angstrom": 2.355, "share_of_its_oxygens_on_Si": 0.61, "share_of_its_oxygens_on_Hf": 0.5}}, "Si_O_Si_bridges": 37, "oxygens_on_one_Si": 22, "O_O_bonds": 0}, "structure_from_the_learned_potentials": {"cell_angstrom": [10.5, 10.5, 29.0], "elements": "O O O Si O Si O Si O O O Si Si O Si O Si O O Si O O O Si Si O O O Si Si O Si O Si O Si O Si O Si O O Si O Si O O O O Si O O O O O O O O O O Si O Si O Si O O O O O Si O Hf Hf O Hf O O O O O O Hf O Hf Hf O Hf O Hf O O O O O Hf Hf Hf O O Hf O Hf O O O O Hf Hf O O O Hf O O O Hf O O Hf O O O Hf O O O O O O Hf O Hf O O O Hf O O Hf O O Hf O O Ge O O O O O O Ge O O La O O Ge La La O O Ge O La", "tags": "1110100110100011111010010000001110010101011001001011010100111100100011102221121221221211112211121112121211212121221211222122212121112122121212211111111111111111111111", "positions_angstrom": [[2.782, 5.546, 9.676], [5.465, 9.224, 13.706], [4.852, 0.182, 9.674], [3.048, 6.274, 8.254], [5.895, 6.059, 9.859], [3.704, 4.766, 5.788], [3.866, 1.414, 7.299], [5.96, 0.123, 14.343], [3.985, 6.166, 13.647], [5.513, 8.206, 5.174], [6.432, 3.909, 11.571], [8.765, 9.824, 6.106], [5.03, 0.634, 8.116], [2.208, 0.648, 5.35], [0.612, 0.951, 15.39], [4.758, 8.668, 11.345], [5.661, 7.253, 8.783], [9.662, 9.687, 9.459], [8.378, 1.454, 9.69], [8.962, 6.721, 6.298], [4.906, 3.747, 9.582], [8.94, 5.704, 7.577], [10.147, 10.12, 5.262], [3.421, 4.125, 10.125], [7.987, 1.631, 8.093], [7.657, 6.452, 5.327], [0.04, 3.918, 8.735], [5.44, 9.821, 7.224], [5.764, 9.775, 5.617], [8.961, 4.293, 8.374], [1.652, 9.622, 18.437], [5.75, 9.52, 10.432], [0.553, 1.368, 8.926], [3.611, 1.467, 5.698], [2.461, 5.691, 5.186], [6.301, 4.511, 10.096], [8.666, 0.412, 7.296], [7.208, 5.062, 14.659], [1.766, 6.825, 7.432], [0.661, 10.216, 8.903], [6.324, 6.992, 7.371], [2.642, 7.952, 15.093], [1.091, 8.314, 15.266], [6.371, 1.542, 8.166], [6.106, 6.777, 5.766], [2.359, 2.955, 9.821], [8.414, 3.063, 7.444], [5.112, 5.533, 5.362], [1.721, 9.822, 10.016], [1.471, 6.856, 5.823], [6.397, 8.539, 9.334], [0.165, 2.806, 11.185], [4.819, 0.511, 5.022], [3.586, 4.342, 11.786], [8.879, 8.308, 6.703], [6.377, 1.264, 13.229], [3.632, 4.993, 7.409], [3.628, 3.132, 5.376], [0.636, 9.837, 15.184], [1.381, 5.002, 13.274], [8.704, 0.036, 10.48], [7.281, 10.101, 15.164], [1.202, 9.896, 5.768], [1.726, 8.403, 5.289], [2.859, 5.493, 12.731], [1.096, 9.805, 7.373], [4.09, 7.516, 8.452], [7.354, 10.024, 5.29], [9.483, 0.32, 11.862], [7.819, 4.338, 9.531], [0.712, 2.789, 9.677], [10.402, 6.494, 5.556], [4.285, 9.56, 23.544], [9.542, 9.555, 23.556], [5.432, 0.807, 23.978], [3.244, 9.528, 19.866], [2.131, 2.557, 18.316], [0.506, 2.555, 22.16], [0.477, 7.608, 16.64], [5.758, 6.059, 22.159], [5.428, 4.31, 23.973], [4.232, 7.851, 19.616], [4.281, 6.056, 23.544], [8.288, 2.555, 21.973], [3.647, 5.869, 19.854], [1.623, 0.807, 22.442], [9.384, 0.587, 19.478], [0.839, 7.733, 18.735], [4.243, 3.461, 14.686], [8.428, 6.28, 19.899], [0.509, 9.557, 22.161], [8.283, 6.058, 21.972], [4.291, 0.676, 19.57], [8.786, 5.134, 15.021], [6.248, 5.035, 15.995], [1.618, 7.806, 22.438], [5.352, 3.021, 13.002], [0.619, 1.056, 18.663], [9.531, 8.192, 19.476], [2.992, 0.812, 23.917], [3.402, 2.415, 19.924], [0.185, 7.801, 23.971], [1.004, 4.282, 18.452], [5.428, 7.807, 23.975], [7.142, 7.751, 20.334], [7.047, 0.869, 20.344], [8.246, 0.807, 23.935], [3.802, 8.296, 13.083], [4.282, 2.556, 23.546], [5.487, 8.034, 16.321], [3.031, 6.053, 21.955], [2.347, 6.071, 18.265], [1.619, 4.305, 22.439], [3.037, 9.568, 21.956], [4.495, 4.033, 20.071], [5.763, 9.56, 22.164], [8.159, 2.5, 19.728], [10.426, 1.204, 16.801], [2.988, 4.308, 23.912], [9.54, 2.552, 23.556], [0.503, 6.054, 22.156], [10.201, 5.912, 18.83], [8.243, 7.808, 23.929], [6.873, 4.308, 22.455], [0.185, 4.304, 23.974], [7.586, 4.418, 20.295], [3.035, 2.555, 21.955], [2.433, 9.588, 13.051], [2.989, 7.809, 23.907], [1.804, 0.88, 20.371], [8.001, 9.615, 19.77], [10.056, 2.984, 19.088], [9.537, 6.053, 23.555], [7.055, 3.072, 18.09], [8.242, 4.306, 23.929], [8.292, 9.565, 21.974], [9.508, 6.073, 16.607], [0.189, 0.804, 23.976], [1.814, 7.806, 20.403], [6.877, 0.808, 22.459], [4.822, 0.745, 15.33], [5.762, 2.557, 22.165], [6.872, 7.808, 22.456], [1.93, 4.402, 20.308], [5.085, 5.555, 18.221], [7.034, 8.781, 16.419], [2.146, 1.496, 15.575], [7.227, 9.985, 11.058], [7.87, 5.835, 17.927], [0.009, 1.638, 14.066], [0.424, 4.734, 16.607], [2.217, 6.904, 12.039], [3.57, 1.821, 14.717], [7.034, 3.588, 14.015], [0.167, 7.566, 14.104], [8.947, 2.499, 12.754], [9.538, 6.598, 11.964], [8.323, 7.737, 15.778], [0.545, 6.514, 12.72], [8.131, 8.017, 13.372], [1.639, 0.663, 11.828], [7.35, 9.492, 17.942], [3.646, 1.716, 12.924], [6.506, 4.675, 17.749], [6.818, 6.292, 13.7], [4.078, 6.348, 16.211]]}, "structure_after_r2SCAN": {"cell_angstrom": [10.5, 10.5, 29.0], "elements": "O O O Si O Si O Si O O O Si Si O Si O Si O O Si O O O Si Si O O O Si Si O Si O Si O Si O Si O Si O O Si O Si O O O O Si O O O O O O O O O O Si O Si O Si O O O O O Si O Hf Hf O Hf O O O O O O Hf O Hf Hf O Hf O Hf O O O O O Hf Hf Hf O O Hf O Hf O O O O Hf Hf O O O Hf O O O Hf O O Hf O O O Hf O O O O O O Hf O Hf O O O Hf O O Hf O O Hf O O Ge O O O O O O Ge O O La O O Ge La La O O Ge O La", "tags": "1110100110100011111010010000001110010101011001001011010100111100100011102221121221221211112211121112121211212121221211222122212121112122121212211111111111111111111111", "positions_angstrom": [[2.765, 5.628, 9.693], [6.057, 9.523, 13.868], [4.85, 0.223, 9.698], [3.048, 6.274, 8.254], [5.963, 6.212, 9.9], [3.704, 4.766, 5.788], [3.866, 1.414, 7.299], [6.464, 0.411, 14.62], [4.466, 6.322, 13.632], [5.513, 8.206, 5.174], [6.537, 4.285, 11.716], [8.765, 9.824, 6.106], [5.03, 0.634, 8.116], [2.208, 0.648, 5.35], [1.308, 1.316, 15.774], [5.059, 8.811, 11.477], [5.672, 7.33, 8.771], [9.861, 9.858, 9.579], [8.507, 1.554, 9.659], [8.962, 6.721, 6.298], [4.996, 3.882, 9.684], [8.94, 5.704, 7.577], [10.147, 10.12, 5.262], [3.495, 4.267, 10.194], [7.987, 1.631, 8.093], [7.657, 6.452, 5.327], [0.04, 3.918, 8.735], [5.44, 9.821, 7.224], [5.764, 9.775, 5.617], [8.961, 4.293, 8.374], [2.82, 10.285, 18.814], [5.902, 9.623, 10.408], [0.708, 1.486, 8.677], [3.611, 1.467, 5.698], [2.461, 5.691, 5.186], [6.37, 4.676, 10.176], [8.666, 0.412, 7.296], [8.008, 5.449, 15.048], [1.766, 6.825, 7.432], [0.796, 10.36, 8.891], [6.324, 6.992, 7.371], [3.545, 8.303, 15.319], [2.02, 8.735, 15.619], [6.371, 1.542, 8.166], [6.106, 6.777, 5.766], [2.508, 3.042, 9.779], [8.414, 3.063, 7.444], [5.112, 5.533, 5.362], [1.963, 10.097, 9.951], [1.471, 6.856, 5.823], [6.418, 8.641, 9.257], [0.462, 2.593, 11.166], [4.819, 0.511, 5.022], [3.612, 4.562, 11.803], [8.879, 8.308, 6.703], [6.956, 1.62, 13.585], [3.632, 4.993, 7.409], [3.628, 3.132, 5.376], [1.704, 10.278, 15.43], [1.751, 5.299, 13.535], [8.838, 0.196, 10.553], [7.831, 10.545, 15.438], [1.202, 9.896, 5.768], [1.726, 8.403, 5.289], [3.188, 5.753, 12.835], [1.096, 9.805, 7.373], [4.09, 7.516, 8.452], [7.354, 10.024, 5.29], [9.438, 0.373, 12.045], [7.838, 4.394, 9.543], [0.845, 2.796, 9.607], [10.402, 6.494, 5.556], [5.505, 10.268, 23.908], [10.762, 10.263, 23.92], [6.652, 1.515, 24.342], [4.411, 10.227, 20.219], [3.242, 3.233, 18.624], [1.726, 3.263, 22.523], [1.471, 8.242, 17.072], [6.977, 6.767, 22.523], [6.648, 5.017, 24.337], [5.422, 8.556, 20.019], [5.501, 6.764, 23.907], [9.508, 3.263, 22.337], [4.784, 6.599, 20.19], [2.843, 1.515, 22.805], [10.581, 1.282, 19.984], [1.958, 8.408, 19.105], [5.022, 3.792, 15.078], [9.581, 6.953, 20.251], [1.728, 10.264, 22.525], [9.503, 6.766, 22.336], [5.428, 1.396, 19.916], [9.58, 5.738, 15.3], [7.206, 5.212, 16.462], [2.838, 8.513, 22.801], [6.044, 3.413, 13.394], [1.761, 1.712, 19.026], [10.668, 8.907, 19.796], [4.212, 1.519, 24.281], [4.528, 3.132, 20.259], [1.405, 8.509, 24.335], [2.117, 4.98, 18.797], [6.647, 8.515, 24.338], [8.328, 8.452, 20.699], [8.216, 1.55, 20.72], [9.466, 1.515, 24.298], [4.335, 8.497, 13.294], [5.502, 3.264, 23.91], [6.404, 8.606, 16.782], [4.251, 6.761, 22.318], [3.512, 6.728, 18.543], [2.839, 5.013, 22.803], [4.257, 10.276, 22.32], [5.638, 4.741, 20.385], [6.983, 10.268, 22.528], [9.361, 3.151, 20.151], [11.301, 1.423, 17.278], [4.208, 5.016, 24.276], [10.76, 3.26, 23.92], [1.723, 6.762, 22.52], [11.365, 6.579, 19.31], [9.462, 8.515, 24.293], [8.093, 5.015, 22.819], [1.405, 5.012, 24.338], [8.743, 5.115, 20.664], [4.255, 3.262, 22.319], [3.009, 9.851, 13.111], [4.209, 8.517, 24.27], [2.961, 1.583, 20.724], [9.16, 10.306, 20.134], [11.209, 3.631, 19.375], [10.757, 6.761, 23.919], [8.166, 3.646, 18.583], [9.462, 5.014, 24.293], [9.512, 10.272, 22.337], [10.494, 6.699, 16.802], [1.409, 1.512, 24.34], [3.001, 8.452, 20.746], [8.097, 1.516, 22.822], [5.245, 0.949, 15.555], [6.982, 3.265, 22.529], [8.092, 8.516, 22.82], [3.083, 5.087, 20.642], [6.239, 6.27, 18.569], [7.928, 9.399, 16.884], [2.682, 2.239, 15.789], [7.321, 10.171, 10.947], [9.006, 6.39, 18.248], [0.407, 1.83, 14.536], [1.407, 5.389, 16.956], [2.55, 7.231, 12.3], [4.17, 2.236, 14.99], [7.834, 4.097, 14.145], [0.968, 7.795, 14.736], [9.484, 2.464, 13.061], [9.975, 7.194, 12.524], [9.198, 8.402, 16.153], [0.987, 6.89, 13.199], [8.554, 8.513, 13.827], [2.598, 0.902, 11.662], [8.408, 10.218, 18.3], [4.274, 2.154, 13.197], [7.603, 5.235, 18.229], [7.265, 6.728, 14.373], [5.196, 6.8, 16.496]]}, "run_times": ["melt and quench of 2 cells with the learned potential PET-MAD, 64 runs (166 atoms): 2,904 to 7,029 s each on 4 vCPUs (AMD EPYC, Intel Xeon).", "r²SCAN relaxation, 128 runs (166 atoms): 100 to 1,535 s each on 16 vCPUs (AMD EPYC, Intel Xeon).", "HSE06 single point, 4 runs (166 atoms): 404 to 807 s each on 16 vCPUs (AMD EPYC, Intel Xeon)."]}